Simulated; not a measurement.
{"formula": "CaPtSn", "space_group": "Pnma", "property": "plasma frequency and Fermi velocity", "method": {"name": "r²SCAN", "program": "The DFT code and BoltzTraP2 26.3.1", "known_error": "In our tests on 28 metals, its plasma frequencies missed the measured ones by 13% in the median and were mostly too high, most of all in the magnets Fe and FeSn, at 1.7 and 2.6 times the measured."}, "notes": ["BoltzTraP2 interpolated the bands from 340 irreducible k-points. The sums over the Fermi surface are at 300 K, without spin–orbit coupling. The plasma frequency is Drude's, unscreened. All electrons are taken to have one mean free path λ, which isn't calculated. Correlations that make electrons heavier are left out."], "structure": {"cell": {"a": 7.352, "b": 4.607, "c": 7.93}, "sites": [["Ca", "4c", 0.0186, 0.25, 0.187], ["Pt", "4c", 0.2909, 0.25, 0.8961], ["Sn", "4c", 0.1681, 0.25, 0.5755]], "relaxed_in": "r²SCAN", "starting_structure": "a calculated one from the Materials Project"}, "values": {"plasma_frequency_eV": 3.87, "rms_fermi_velocity_1e5_m_per_s": 5.95, "resistivity_times_mean_free_path_1e-16_ohm_m2": 20.9, "lowest_plasma_frequency_eV": 3.09, "highest_plasma_frequency_eV": 4.36, "resistivity_times_mean_free_path_along_best_axis_1e-16_ohm_m2": 16.8, "resistivity_times_mean_free_path_along_worst_axis_1e-16_ohm_m2": 32.7}, "ground_state": {"method": "r²SCAN", "program": "dft", "energy_above_hull_meV_per_atom": 0, "magnetic_order": "none"}, "notes_on_the_results": {"notes": ["The plasma frequency is 4.36 eV along b, 4.05 along c and 3.09 along a, with a root mean square of 3.87.", "The resistivity times λ is 16.8 × 10⁻¹⁶ Ω m² along b, 18.7 along c and 32.7 along a, with a harmonic mean of 20.9."]}, "run_times": {"this_property": ["r²SCAN single point with band energies, 5 runs (12 atoms, 168 k-points): from 10 s (bands at 60 k-points) to 23 s (bands at 320 k-points) on 16 vCPUs (AMD EPYC), summing to 90 s.", "BoltzTraP2, band interpolation and Boltzmann transport, 3 runs (12 atoms, 8 bands): from 4 s (60 irreducible k-points) to 6 s (340 irreducible k-points) on 4 vCPUs (AMD EPYC), summing to 14 s.", "Together these used 25 vCPU-minutes."]}}